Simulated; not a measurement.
{"material": "amorphous Zr₅₅Ta₃₁Nb₇Ti₇ oxide", "nominal_atomic_percent": {"Nb": 2.19, "O": 68.65, "Ta": 9.72, "Ti": 2.19, "Zr": 17.24}, "how_its_cells_were_made": "The learned potential PET-MAD-S 1.6 cooled 6 melts of about 100 atoms (starting temperature 3700 to 4400 K) at 81 to 98 K/ps, with its pressure corrected to DFT's, to 45% of their starting temperature, and then to 300 K in a few ps. VASP, in r²SCAN+rVV10 without spin, then relaxed each glass's atoms and volume at 0 K. Springs kept the hot anions from pairing. So fast a quench leaves more disorder than a real glass has, and the composition may really crystallise or unmix.", "cell": "Number 5 of 6. One cell's values scatter about the glass's.", "atoms_in_the_cell": {"Nb": 2, "O": 70, "Ta": 10, "Ti": 3, "Zr": 17}, "structure": {"method": "A learned potential's quench, last relaxed in r²SCAN+rVV10 by our DFT code.", "cubic_cell_side_angstrom": 10.925, "positions_angstrom": {"Nb": [[1.23, 0.37, 6.63], [8.78, 3.06, 3.97]], "O": [[8.2, 5.75, 7.23], [0.04, 5.43, 1.31], [7.21, 10.54, 5.41], [9.73, 8.56, 10.74], [4.29, 2.63, 3.97], [7.02, 7.69, 3.98], [1.93, 2.47, 8.72], [6.2, 4.74, 9.67], [2.79, 0.0, 9.63], [7.06, 2.38, 4.65], [9.11, 4.67, 3.16], [9.13, 8.68, 5.22], [3.01, 0.02, 6.62], [1.18, 3.27, 0.2], [3.66, 2.7, 6.23], [3.26, 1.82, 0.46], [8.06, 2.1, 8.61], [2.87, 5.51, 0.94], [5.33, 0.87, 6.13], [5.35, 0.55, 3.06], [0.25, 10.37, 5.27], [6.58, 3.27, 7.03], [0.77, 5.59, 9.52], [10.22, 2.01, 10.05], [4.4, 6.64, 3.37], [4.38, 4.97, 7.2], [1.93, 8.16, 10.41], [6.66, 0.01, 8.05], [2.84, 6.91, 8.35], [4.65, 2.06, 8.75], [4.75, 8.8, 2.16], [6.53, 5.71, 5.24], [6.09, 4.32, 3.34], [4.46, 9.04, 8.21], [9.03, 5.89, 9.72], [2.1, 3.27, 2.82], [7.87, 2.37, 2.08], [0.34, 2.15, 6.62], [6.15, 6.23, 1.27], [4.74, 9.52, 4.82], [9.68, 8.02, 7.66], [0.68, 4.46, 4.58], [4.69, 3.73, 1.24], [10.43, 9.97, 2.89], [9.8, 6.35, 5.22], [6.07, 1.65, 0.31], [10.02, 1.59, 3.83], [0.29, 0.4, 8.42], [10.02, 3.86, 8.25], [5.12, 10.16, 10.61], [1.21, 9.26, 7.27], [2.59, 10.26, 3.55], [6.88, 8.13, 6.79], [8.97, 0.04, 0.49], [1.9, 4.29, 6.83], [4.4, 6.97, 10.44], [3.5, 4.97, 4.88], [1.16, 7.58, 3.96], [3.29, 7.6, 5.72], [1.92, 1.48, 4.77], [3.5, 4.56, 9.69], [8.5, 3.73, 10.64], [0.97, 6.51, 6.62], [9.52, 7.61, 2.37], [8.07, 10.46, 2.98], [7.25, 8.86, 1.45], [0.99, 0.59, 1.23], [9.0, 0.93, 6.59], [9.2, 3.62, 5.68], [7.1, 8.07, 9.68]], "Ta": [[7.9, 7.01, 5.76], [9.12, 9.35, 1.57], [4.5, 0.95, 10.28], [2.32, 6.36, 10.13], [5.04, 5.23, 0.07], [7.06, 1.34, 6.81], [3.4, 3.39, 8.06], [10.0, 1.91, 8.07], [2.36, 3.51, 4.78], [8.88, 7.7, 9.33]], "Ti": [[6.07, 6.19, 3.24], [2.92, 6.1, 6.62], [2.68, 3.65, 1.19]], "Zr": [[6.25, 9.6, 3.29], [1.27, 1.3, 10.35], [0.89, 0.43, 3.14], [5.69, 8.37, 0.27], [8.14, 1.78, 0.13], [2.61, 9.07, 8.7], [10.6, 6.18, 3.1], [10.43, 4.44, 10.62], [9.08, 10.64, 4.71], [5.42, 3.96, 5.41], [3.21, 8.25, 3.81], [0.09, 8.16, 5.89], [7.83, 4.32, 8.59], [5.62, 9.66, 6.79], [10.74, 4.8, 6.44], [5.86, 2.43, 2.48], [3.93, 0.68, 4.69]]}}, "density": {"method": "The volume that VASP's r²SCAN+rVV10 gave after the learned potential's quench.", "known_error": "It was 4% from the measured density (root mean square) in 45 oxide glasses and dense films.", "g_per_cm3": 6.12}, "thermal_conductivity": {"method": "Calculated by the harmonic theory of Allen and Feldman, in r²SCAN+rVV10 without spin, by our plane-wave PAW DFT code. That relaxed the cell's atoms again at its volume, to 0.003 eV/Å, and found its force constants by perturbation theory, at 500 eV and Γ. They were interpolated to 4×4×4 wavevectors, with the long-ranged forces of the Born charges. A mode's diffusivity sums its couplings to the others by the heat flux, and we gave that sum's delta function a Gaussian's standard deviation of 1.1 meV, which is four spacings of the lower half of the modes. The modes have Bose–Einstein statistics, and the structure is frozen at every temperature. Anharmonicity, the long free paths of sound waves, any electrons' heat and a film's interfaces are left out.", "known_error": "It usually reads low, and it failed its check on films. For about 55 bulk oxide glasses at room temperature, it gave a median 0.8 of the measured value, and 0.65 to 1.1 for eight in ten. About a quarter of those were measured as diffusivities, which we multiplied by our own heat capacities. For 19 oxide and nitride films the median was 0.8 too, but that range was 0.5 to 1.6, and it predicted the changes between one laboratory's films no better than assuming none. In–Zn and In–Ga–Zn oxides read 0.45 to 0.75, and no oxide of Hf or Zr could be checked. Other temperatures are nearly unchecked, and the cold values can be much lower still, as Si₃N₄'s was at 100 K.", "cautions": ["Some of these results are doubtful; see the notes after them."], "at_300_k_w_per_m_k": 0.894, "along_x_y_and_z_at_300_k_w_per_m_k": [0.89, 0.926, 0.865], "by_temperature_w_per_m_k": {"100 K": 0.436, "150 K": 0.608, "200 K": 0.735, "250 K": 0.827, "300 K": 0.894, "400 K": 0.98, "500 K": 1.03, "600 K": 1.06}, "notes_on_the_results": {"cautions": ["In this cell, some interpolated modes away from Γ are imaginary, and are left out."]}}, "dielectric_response": {"method": "Perturbation theory in r²SCAN+rVV10 by our DFT code, on a shifted 2×2×2 mesh, with the ions' part from the harmonic modes at Γ. One soft mode can dominate that part in a cell.", "known_error": "These weren't themselves checked against measurements. In 356 oxide cells both constants were a median 2% above those of a method in VASP, whose static constant erred by about 25% against measured oxides. That one was 1.6 to 1.8 times too high for five of nine films with much La or Zr, and only 0.4 to 0.6 of the four highest measured constants, those of Nb₂O₅, SrTa₂O₆, LaLuO₃ and a bismuth borate.", "electronic_dielectric_constant": 4.66, "static_dielectric_constant": 22.4, "mean_born_charges_e": {"Nb": 5.48, "O": -2.54, "Ta": 6.01, "Ti": 4.72, "Zr": 5.43}}, "run_times": ["r²SCAN+rVV10 relaxation, perturbation theory with a field and Allen–Feldman sums in our DFT code (102 atoms): 587 s on 16 vCPUs (AMD EPYC)."]}